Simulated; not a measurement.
{"formula": "La2GeWO8", "space_group": "I-4", "property": "Seebeck coefficient against doping and temperature", "of": {"carriers": "holes"}, "method": {"name": "Boltzmann equation at a constant relaxation time, on r²SCAN's bands with spin–orbit coupling", "program": "The DFT code and BoltzTraP2 26.3.1", "known_error": "In our only tests with gaps over 1 eV in r²SCAN, on three oxides and TiCoSb, whose gaps reach 2.2 eV, it fell short of all 14 measured coefficients, typically by a third."}, "notes": ["BoltzTraP2 interpolated the bands from 137 k-points that symmetry leaves distinct, and misses further points near the edges by about 1 meV.", "Each mass is that of one parabolic band with as many holes and the same conductivity or Seebeck coefficient.", "The values without an axis are for grains of all orientations side by side.", "While one sign of carrier conducts, the coefficient depends on how the relaxation time changes with energy, and not on its length. The second set of values has scattering in proportion to the density of states, which in doped crystals missed measurements by more, nearly always falling short, and sometimes had the wrong sign.", "Doping only moves the Fermi level in the static crystal's bands, which is crude at 10²¹ per cm³. Phonon drag and polarons are left out, and whether the crystal can be so doped or so heated isn't calculated.", "The remaining notes are on the crystal's structure and ground state.", "In a wide-gap oxide of Ti, V, Nb, Ta, Mo or W, the gap in r²SCAN is typically 0 to 15% below the measured edge of absorption, by our tests."], "caution": "Some of these results are doubtful; see the notes after them.", "structure": {"cell": {"a": 5.301, "c": 11.676}, "sites": [["La", "2a", 0, 0, 0], ["La", "2c", 0, 0.5, 0.25], ["Ge", "2b", 0, 0, 0.5], ["W", "2d", 0, 0.5, 0.75], ["O", "8g", 0.1419, 0.2506, 0.8301], ["O", "8g", 0.153, 0.7652, 0.4156]], "relaxed_in": "r²SCAN", "starting_structure": "a guess, made by putting other elements into another crystal's structure, and relaxing or resizing it with learned potentials"}, "values": {"net_doping_per_cm3": [1e+18, 1e+19, 1e+20, 1e+21], "seebeck_coefficient_microvolt_per_K": {"300 K": [780, 581, 383, 188], "600 K": [837, 638, 440, 242], "900 K": [867, 669, 470, 272]}, "seebeck_coefficient_with_scattering_by_density_of_states_microvolt_per_K": {"300 K": [738, 540, 342, 151], "600 K": [821, 623, 425, 230], "900 K": [864, 666, 468, 271]}, "seebeck_coefficient_by_axis_microvolt_per_K": {"a": {"300 K": [776, 578, 380, 184], "600 K": [834, 636, 437, 239], "900 K": [863, 665, 467, 268]}, "c": {"300 K": [788, 589, 391, 196], "600 K": [843, 645, 446, 248], "900 K": [875, 676, 478, 279]}}, "conductivity_over_relaxation_time_1e18_per_ohm_m_s": {"300 K": [0.0053, 0.053, 0.53, 4.8], "600 K": [0.0033, 0.033, 0.33, 3.1], "900 K": [0.0025, 0.025, 0.24, 2.3]}, "conductivity_over_relaxation_time_by_axis_1e18_per_ohm_m_s": {"a": {"300 K": [0.0056, 0.056, 0.56, 5.0], "600 K": [0.0034, 0.034, 0.34, 3.2], "900 K": [0.0025, 0.025, 0.25, 2.4]}, "c": {"300 K": [0.0048, 0.048, 0.47, 4.4], "600 K": [0.0031, 0.031, 0.31, 2.9], "900 K": [0.0024, 0.024, 0.24, 2.3]}}, "fermi_level_below_the_valence_band_top_eV": {"300 K": [-0.18, -0.12, -0.06, 0.0], "600 K": [-0.42, -0.3, -0.18, -0.06], "900 K": [-0.67, -0.49, -0.31, -0.13]}, "conductivity_mass_in_electron_masses": {"300 K": [5.3, 5.3, 5.3, 5.9], "600 K": [8.5, 8.5, 8.6, 9.1], "900 K": [11, 11, 12, 12]}, "seebeck_mass_in_electron_masses": {"300 K": [9.2, 9.2, 9.1, 8.6], "600 K": [7.1, 7.1, 7.1, 6.8], "900 K": [6.0, 6.0, 6.0, 5.8]}, "highest_power_factor_over_relaxation_time_1e10_W_per_m_K2_s": {"300 K": 17, "600 K": 18, "900 K": 17}, "doping_at_that_power_factor_per_cm3": {"300 K": 1e+21, "600 K": 1e+21, "900 K": 1e+21}, "seebeck_coefficient_at_that_power_factor_microvolt_per_K": {"300 K": 188, "600 K": 242, "900 K": 272}, "gap_of_these_bands_eV": 3.51}, "ground_state": {"method": "r²SCAN", "program": "dft", "energy_above_hull_meV_per_atom": 0, "magnetic_order": "none"}, "notes_on_the_results": {"notes": ["The holes are so heavy that they may hop rather than move in bands, which the calculation assumes.", "The bands have a gap of 3.51 eV, against a gap of 3.54 eV without spin–orbit coupling. r²SCAN puts empty f bands too low and filled ones too high, so these results would be unreliable if the narrow f bands of La lay near a band edge, which this calculation doesn't tell.", "Within 0.3 eV of their top, the valence bands have maxima at the zone-boundary point k = (0.5, 0, 0.5) (2 valleys, in one spin–orbit branch), at the zone-boundary point k = (0.5, 0, 0.5) (4 valleys, in one spin–orbit branch), at Γ (one valley, 0.04 eV lower), at Γ (one valley, 0.07 eV lower) and further off at other points. Here k is in the reciprocal axes of the conventional cell. Valleys with a barrier of under 15 meV between them count as one. Where the coupling parts the spins, a valley that is named for a point may lie beside it.", "The highest power factor is sought among the dopings of 10¹⁷ to 10²¹ per cm³ that give the coefficient the carriers' own sign, and leave the Fermi level within 0.5 eV of the gap. At 300, 600 and 900 K it is still rising at one of those limits."]}, "run_times": {"this_property": ["r²SCAN+SOC single point with band energies, 2 runs (12 atoms, 75 k-points): 12 s (bands at 39 k-points) and 22 s (bands at 138 k-points) on 16 vCPUs (AMD EPYC).", "BoltzTraP2, band interpolation and Boltzmann transport (12 atoms, 20 bands, 137 irreducible k-points): 7 s on 4 vCPUs (AMD EPYC).", "BoltzTraP2, band interpolation and search for valleys (12 atoms, 20 bands, 137 irreducible k-points): 4 s on 4 vCPUs (AMD EPYC).", "Together these used 9.8 vCPU-minutes."]}}